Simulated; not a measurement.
{"formula": "BaPdSb", "space_group": "P-6m2", "property": "surface energy and work function", "of": {"face": "(0 0 0 1)", "termination": "half a plane of Ba, with PdSb at 2.45 Å beneath it as cut"}, "method": {"name": "r²SCAN+rVV10 on a slab", "program": "dft", "known_error": "In our r²SCAN tests, work functions were 0.2 eV too low on average and up to 0.7 (37 faces of 16 crystals), and five elements' mean surface energies within 21% of measurement; compounds' are untested."}, "notes": ["The surface stress is rough: in our test on one face of a metal, it went from 0.8 to 1.9 N/m with the mesh and the thickness.", "The cut leaves half of one plane on each side, and a face that ends in a whole plane can have very different values.", "The cut breaks 16.5 Ba–Pd (3.60 Å) and 16.5 Ba–Sb (3.60 Å) bonds per nm², for the two new faces together.", "The slab is bare and stoichiometric. A learned potential (PET-OMat) chose its cut and starting positions, from which r²SCAN+rVV10 relaxed it. A reconstruction may have been missed, and no other thickness was tried.", "The values leave out spin–orbit coupling."], "values": {"surface_energy_J_per_m2": 0.99, "work_function_eV": 1.51, "tensile_surface_stress_averaged_over_directions_N_per_m": 0.0, "outer_atoms_move_out_from_slab_middle_A": {"Ba": -0.45}}, "structure": {"cell": {"a": 4.577, "c": 4.903}, "sites": [["Ba", "1a", 0, 0, 0], ["Pd", "1d", "1/3", "2/3", 0.5], ["Sb", "1f", "2/3", "1/3", 0.5]], "relaxed_in": "r²SCAN+rVV10", "starting_structure": "a calculated one, made by putting other elements into a structure from the Materials Project or the Crystallography Open Database and relaxing it with the learned potential PET-OMat", "slab": {"atoms": 18, "thickness_A": 14.7, "surface_cell": {"a": 4.58, "b": 7.93, "gamma": 90.0}}}, "ground_state": {"method": "r²SCAN+rVV10", "program": "dft", "energy_above_hull_meV_per_atom": 0, "magnetic_order": "none"}, "run_times": {"this_property": ["The learned potential PET-OMat, first guess at the structure, which DFT may not use (3 atoms): 7 s on 4 vCPUs (AMD EPYC).", "The learned potential PET-OMat, screening and relaxations of candidate slabs, 3 runs (at most 112 atoms): from 17 s (1 face) to 97 s (12 faces) on 16 vCPUs, summing to 2.2 min.", "r²SCAN+rVV10 relaxation in a fixed cell, 4 runs (cell with vacuum): from 30 s (12 atoms, 64 k-points, 5 steps) to 81 s (24 atoms, 32 k-points, 5 steps) on 16 vCPUs (Intel Xeon), summing to 3.7 min.", "r²SCAN+rVV10 single point, 5 runs: from 29 s (6 atoms, 1,176 k-points) to 90 s (24 atoms, 72 k-points, cell with vacuum) on 16 vCPUs (Intel Xeon), summing to 4.3 min.", "r²SCAN+rVV10 single point, 3 runs: from 45 s (3 atoms, 2,448 k-points) to 94 s (3 atoms, 3,168 k-points) on 4 vCPUs (AMD EPYC), summing to 3.5 min.", "Together these used 3.0 vCPU-hours.", "These runs were for 4 cuts of its faces together."]}}